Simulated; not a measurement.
{"formula": "Cs2AgSbCl6", "space_group": "Fm-3m", "property": "orbital make-up of the electronic states", "method": {"name": "r²SCAN+rVV10, with Löwdin's projections of the states", "program": "our DFT code", "known_error": "In our tests on 61 crystals, our DFT code and VASP agreed within 0.05 eV on a centre and 1 point on a share nine times in ten, but another choice of orbitals often changes a share by 10 to 60% of itself, and typically moves a centre by 0.1 eV, or by 0.3 for an early metal's d and 0.7 for a metal's p."}, "notes": ["Our DFT code projects the states on free atoms' orbitals, made orthogonal by Löwdin's method, and our own script averages over energy, so counts and shares are approximate.", "A shell's centre is the mean energy of the middle 80% of its filled states, over all its element's atoms, and its marks are the means around their 10% and 90% points. Its count includes its share of the bonds, so a formally empty shell has one too.", "Energies are from the valence-band top, and states are counted down to −12 eV, or −17 for Cs 5p, Sb 5s, Sb 5p and Cl 3p. A shell may have gaps between its marks, so its centre is a mean and needn't be a level. Weight in a distant band can pull a mark far out, and the centre too.", "The shares of the highest filled and the lowest empty state are means over any states that are degenerate with them. Those within 0.3 eV can differ, since a flatter band nearby can outweigh that state.", "The rest of the states lies in shells that aren't named, such as most elements' outer s, or in no orbital, as between the atoms. At the lowest empty state it is so large that the named shells are a poor description. Most metals' empty p shells aren't projected on, so their neighbours' counts and shares take in part of that weight.", "The empty d shell of Cs isn't projected on, so the other atoms' shares take in part of that weight.", "These states are calculated without spin–orbit coupling, which would split Cs 5p and Sb 5p.", "The remaining notes are on the crystal's structure and ground state.", "r²SCAN+rVV10 puts Cu's and Ag's filled d levels too high, so such a compound's gap is typically 1 to 2 eV too narrow, and can close."], "structure": {"cell": {"a": 10.616}, "sites": [["Cs", "8c", 0.25, 0.25, 0.25], ["Ag", "4a", 0, 0, 0], ["Sb", "4b", 0.5, 0.5, 0.5], ["Cl", "24e", 0.2512, 0, 0]], "relaxed_in": "r²SCAN+rVV10", "starting_structure": "a measured one from the Crystallography Open Database"}, "values": {"filled_shells": {"Cs 5p": {"electrons_per_atom": 6.0, "centre_eV": -8.06, "lower_mark_eV": -8.1, "upper_mark_eV": -8.0}, "Ag 4d": {"electrons_per_atom": 9.9, "centre_eV": -2.94, "lower_mark_eV": -4.5, "upper_mark_eV": -1.6}, "Sb 5s": {"electrons_per_atom": 1.9, "centre_eV": -8.08, "lower_mark_eV": -13.0, "upper_mark_eV": -1.1}, "Sb 5p": {"electrons_per_atom": 2.0, "centre_eV": null, "lower_mark_eV": null, "upper_mark_eV": -2.6}, "Cl 3p": {"electrons_per_atom": 5.6, "centre_eV": -3.37, "lower_mark_eV": -5.3, "upper_mark_eV": -2.2}}, "shares_within_0.3_eV_of_the_valence_band_top_percent": {"Cl 3p": 58, "Ag 4d": 24, "Sb 5s": 16, "Sb 5p": 1, "the rest": 2}, "shares_within_0.3_eV_of_the_conduction_band_bottom_percent": {"Sb 5p": 52, "Cl 3p": 10, "the rest": 38}, "shares_of_the_highest_filled_state_percent": {"Cl 3p": 58, "Ag 4d": 25, "Sb 5s": 16, "the rest": 2}, "shares_of_the_lowest_empty_state_percent": {"Sb 5p": 52, "Cl 3p": 6, "the rest": 41}}, "ground_state": {"method": "r²SCAN+rVV10", "program": "our DFT code", "energy_above_hull_meV_per_atom": 0, "magnetic_order": "none"}, "notes_on_the_results": {"notes": ["Part of Sb 5p lies far down, among the s bands, which pull its lower mark down to −15.7 eV, and can pull its centre too, which comes out at −6.50 eV, so neither is given as a value.", "The highest energy at which Cs 5p holds most of the states is −7.94 eV, and the next band begins 1.95 eV above that."]}, "run_times": {"this_property": ["Our DFT code, r²SCAN+rVV10 single point with density of states (10 atoms, 4×4×4 k-mesh, 9×9×9 k-mesh for the density of states): 18 s on 16 vCPUs (Intel Xeon)."]}}